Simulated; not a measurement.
{"formula": "SrCu2O2", "space_group": "I4_1/amd", "property": "the gap in a hybrid made for molecules, with unscreened exchange at long range", "method": {"name": "a long-range corrected hybrid, starting from the crystal as relaxed in r²SCAN", "program": "dft", "settings": {"hybrid": "CAM-B3LYP"}, "run_in": "CAM-B3LYP", "as_run": ["The DFT code calculated the crystal as relaxed in r²SCAN, with no atom moved, in CAM-B3LYP, which has 19% exact exchange at short range and 65% at long range, with parameters fitted to molecules."], "in_general": "CAM-B3LYP (Yanai et al., 2004) and LC-ωPBE (Vydrov and Scuseria, 2006) lack a crystal's screening. Spin–orbit coupling and zero-point motion are left out. Allowing for those, in our tests CAM-B3LYP's gaps were 1 to 3 eV too wide in semiconductors and main-group oxides, and LC-ωPBE's 4 to 5, reaching 5 and 7 with partly filled d shells. CAM-B3LYP was within about 1 eV in alkali halides and alkaline-earth fluorides. The DFT code gives the levels and the moments. Our own scripts find the band edges, taking levels between the k-mesh's points from a like hybrid of shorter range."}, "notes": ["The DFT code calculated the crystal as relaxed in r²SCAN, with no atom moved, in CAM-B3LYP, which has 19% exact exchange at short range and 65% at long range, with parameters fitted to molecules."], "values": {"band_gap_by_CAM-B3LYP_in_eV": 6.14}, "structure": {"origin_choice": 2, "cell": {"a": 5.459, "c": 9.795}, "sites": [["Sr", "4a", 0, 0.75, 0.125], ["Cu", "8d", 0, 0, 0.5], ["O", "8e", 0, 0.25, 0.1251]], "relaxed_in": "r²SCAN", "starting_structure": "a calculated one from the Materials Project"}, "notes_on_the_results": {"notes": ["Band gap (CAM-B3LYP): 6.14 eV, direct, at Γ. r²SCAN's own gap is 2.12 eV, and direct."]}, "run_times": {"this_calculation": ["CAM-B3LYP single point (10 atoms, 75 k-points): 14 s on 16 vCPUs (AMD EPYC).", "The DFT code, double-range-separated hybrid single point with band energies (10 atoms, 75 k-points, bands at 4 k-points): 30 s on 16 vCPUs (AMD EPYC).", "Together these used 12 vCPU-minutes."]}}